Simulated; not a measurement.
{"property": "core-level binding energies and their shifts (XPS)", "surface": "bare Cu(100)", "species": "InMe3 (trimethylindium), after a reaction on the surface. It is split into CH3In (bonded to the surface's Cu) and 2 × CH3 (bonded to the surface's Cu). Within the adsorbate 2 In–C bonds opened.", "structure_from": "r²SCAN+rVV10 in our DFT code relaxed it, after a search with a learned potential. That search was for the whole adsorbate and met this product on the way, so other products may lie lower, and the barrier to it wasn't calculated. In that functional it lies at -1.85 eV from the clean slab and the free adsorbate.", "series": ["Core levels of the products of the adsorption of InMe3 on bare Cu, changing the face"], "slab": "The slab was cut from the bulk crystal, with 4 atomic layers. The lowest 2 are held at the bulk's places. Here its cell has 64 Cu, In, 3 C and 9 H in all, on 1.01 nm², which makes 0.99 of the added species per nm².", "definition": "A binding energy is the energy that takes one electron out of that atom's core shell, with the other electrons relaxed and the nuclei held, as in the main line of an X-ray photoelectron spectrum (XPS). It counts from the Fermi level. For a shift from a gas, the clean face's work function is added. A shift is this line less the other, so that a positive one is a higher binding energy. Its initial-state part is the change in the depth of the shell's Kohn–Sham level without a hole, and its final-state part is the rest, which is negative where the hole is better screened. Satellites, multiplets and vibrations are left out.", "method": "Plane-wave PAW DFT in VASP 6.6.1, in r²SCAN, RPBE and PBEsol, all on that one structure, with a cutoff of 450 eV, real-space projectors, Gaussian smearing of 0.15 eV, a shifted 4×4 mesh, and the Coulomb kernel cut off across the vacuum. The PAW files are Cu, In_d, C and H. Each energy is the difference of two self-consistent total energies, with and without the hole (ΔSCF). The hole is spherical and has no spin, and the rest of the core is frozen. The runs have no spin. The electron goes to the Fermi level. Our own classical correction, for a charge and its mirror image with the calculated dipole, takes out the repulsion of the hole's periodic images. Charges are Bader's, from critic2, and count the hole's own. They're only a rough guide to a shift, since a hole makes its atom's basin swell, and the border between two atoms of one element moves easily. So a species' gain of Bader electrons overstates what the hole draws from the slab, most of all where its atom is bonded to the surface. A bond here is a distance within about 0.4 Å of the sum of two covalent radii.", "scale": "The calculation gives only differences, so each functional is made to match one measured line of each element, which no shift depends on: In 3d5/2 at 443.9 eV from the Fermi level in indium (as given by the X-Ray Data Booklet); C 1s at 290.84 eV in CH4 gas (as given by Wang and Chong, 2025); Cu 2p3/2 at 932.7 eV from the Fermi level in copper (as given by the X-Ray Data Booklet).", "known_errors": "Our lab check was on faces of metals, clean and with atoms or small molecules. r²SCAN missed 19 measured shifts of the substrate's own top atoms by 0.07 eV on average, or 20% of their mean size (RPBE by 0.06 eV and PBEsol by 0.06 eV), and by 0.1 at most, and had the right sign in 15 of the 15 of 0.2 eV or more. It missed 34 binding energies by 0.20 eV on average, or 0.05% (RPBE by 0.26 eV and PBEsol by 0.27 eV), and by 0.7 at most. In a change of those from one species or surface to another it missed by 0.29 eV, or 23% of the changes' mean size. That met our own marks. It had no case like this one, with such a species on this sort of substrate, so these values' errors may be larger. The scale of In is set in a metallic crystal, and carries over to other materials less well. On such scales r²SCAN's binding energies of gases were off from measurements by -0.1 to +0.1 eV for Sn, -1.2 to -0.3 eV for Ti, -1.1 to -0.3 eV for Cr, +0.3 to +0.4 eV for Fe and +0.2 to +0.9 eV for Co (at most 0.3%), and no other element was tested. A distance between such a line and another element's has that error too, and shifts between like compounds should be surer. On the molecules by which we chose the PAW files, r²SCAN's shifts differed on average from those of all-electron PySCF, whose whole core relaxes, by 0.04 eV for In (2%; 3 molecules; 0.08 eV in the final-state part alone), 0.05 eV for C (1%; 10 molecules; 0.03 eV in the final-state part alone) and 0.09 eV for Cu (16%; 3 molecules; 0.10 eV in the final-state part alone). In tests on Al, Cu or Ru, a line moved by 0.02 eV on average and 0.07 at most with the holes twice as far apart, at the same coverage (6 holes, in PBEsol); by 0.01 eV on average and 0.02 at most with a finer k-mesh (6 holes, in PBEsol); by 0.04 eV on average and 0.14 at most with a cutoff of 600 eV and exact projectors (6 holes, in r²SCAN). At the top of a tall species the holes' distance moved one by 0.11 eV. No thicker slab of a metal was tested. No shift of a surface species from a free molecule was checked against measurements, and such a one also has the error of the face's vacuum level. The lines are for this coverage, and include the field of the species in the other cells. In three PBEsol tests outside metals, a quarter of the coverage moved a line by 0.14 to 0.37 eV, or 14 to 27% of the species' change to the vacuum level. A line also depends on its structure: bonds 0.02 Å shorter moved one molecule's Hf 4f by 0.22 eV.", "substrate": {"about": "Its own lines are of a hole in a supercell of 64 atoms of the bulk crystal, at the slab's calculated lattice. The scales' crystals have lattices of their own, so even a pure metal's line can differ a little from the one that sets its scale.", "binding_energy_eV": {"Cu 2p3/2": {"r²SCAN": 932.8, "RPBE": 932.81, "PBEsol": 932.81}}, "clean_face's_work_function_eV": {"r²SCAN": 4.59, "RPBE": 4.37, "PBEsol": 4.68}, "work_function_with_the_species_in_r²SCAN_eV": 3.98}, "lines": [{"line": "In 3d5/2", "atom": "In1", "which_is": "In in CH3In, bonded to C, and to 4 Cu of the surface", "atoms_like_it_with_itself": 1, "bond_lengths_ang": {"C": [2.16], "surface Cu": [2.52, 2.6, 2.73, 2.83]}, "height_over_the_clean_face's_outermost_heavy_atom_ang": 2.0, "binding_energy_eV": {"r²SCAN": 444.14, "RPBE": 444.16, "PBEsol": 444.15}, "shifts": [{"from": "free InMe3's In bonded to 3 C", "eV": {"r²SCAN": -1.77, "RPBE": -1.86, "PBEsol": -1.67}, "initial-state_part_in_r²SCAN_eV": 1.44, "final-state_part_in_r²SCAN_eV": -3.21}], "in_r²SCAN": {"bader_charge_without_and_with_the_hole_e": [0.73, 0.68], "species'_gain_of_bader_electrons_with_the_hole": 1.04, "correction_for_the_hole's_images_already_included_eV": 0.0}}, {"line": "C 1s", "atom": "C2", "which_is": "C in CH3, bonded to 3 H, and to 2 Cu of the surface", "atoms_like_it_with_itself": 2, "bond_lengths_ang": {"H": [1.09, 1.1, 1.11], "surface Cu": [2.09, 2.18]}, "height_over_the_clean_face's_outermost_heavy_atom_ang": 1.9, "binding_energy_eV": {"r²SCAN": 283.47, "RPBE": 283.55, "PBEsol": 283.59}, "shifts": [{"from": "free InMe3's C bonded to 3 H and In", "eV": {"r²SCAN": -1.3, "RPBE": -1.41, "PBEsol": -1.2}, "initial-state_part_in_r²SCAN_eV": 1.46, "final-state_part_in_r²SCAN_eV": -2.76}], "in_r²SCAN": {"bader_charge_without_and_with_the_hole_e": [-0.35, -1.18], "species'_gain_of_bader_electrons_with_the_hole": 0.72, "correction_for_the_hole's_images_already_included_eV": -0.01}}, {"line": "C 1s", "atom": "C3", "which_is": "C in CH3In, bonded to 3 H and In", "atoms_like_it_with_itself": 1, "bond_lengths_ang": {"H": [1.09, 1.09, 1.09], "In": [2.16]}, "height_over_the_clean_face's_outermost_heavy_atom_ang": 4.1, "doubt": "The hole draws much of an electron from the slab, although it lies over 4 Å above the surface. That state may be weak in a spectrum, whose main line would then lie higher.", "binding_energy_eV": {"r²SCAN": 283.85, "RPBE": 283.91, "PBEsol": 283.95}, "shifts": [{"from": "free InMe3's C bonded to 3 H and In", "eV": {"r²SCAN": -0.91, "RPBE": -1.04, "PBEsol": -0.85}, "initial-state_part_in_r²SCAN_eV": 1.16, "final-state_part_in_r²SCAN_eV": -2.07}], "in_r²SCAN": {"bader_charge_without_and_with_the_hole_e": [-0.4, -1.2], "species'_gain_of_bader_electrons_with_the_hole": 0.86, "correction_for_the_hole's_images_already_included_eV": -0.14}}, {"line": "Cu 2p3/2", "atom": "Cu4", "which_is": "surface Cu bonded to 8 Cu, and to C and In of the species", "atoms_like_it_with_itself": 2, "bond_lengths_ang": {"Cu": "2.43 to 2.65", "species C": [2.09], "species In": [2.83]}, "height_over_the_clean_face's_outermost_heavy_atom_ang": 0.2, "binding_energy_eV": {"r²SCAN": 932.77, "RPBE": 932.77, "PBEsol": 932.78}, "shifts": [{"from": "the substrate's own line", "eV": {"r²SCAN": -0.03, "RPBE": -0.04, "PBEsol": -0.03}, "initial-state_part_in_r²SCAN_eV": -0.01, "final-state_part_in_r²SCAN_eV": -0.02}], "in_r²SCAN": {"bader_charge_without_and_with_the_hole_e": [0.14, 0.63], "correction_for_the_hole's_images_already_included_eV": 0.0}}, {"line": "Cu 2p3/2", "atom": "Cu5", "which_is": "surface Cu bonded to 8 Cu, and to C of the species", "atoms_like_it_with_itself": 2, "bond_lengths_ang": {"Cu": "2.43 to 2.57", "species C": [2.18]}, "height_over_the_clean_face's_outermost_heavy_atom_ang": 0.1, "binding_energy_eV": {"r²SCAN": 932.61, "RPBE": 932.62, "PBEsol": 932.63}, "shifts": [{"from": "the substrate's own line", "eV": {"r²SCAN": -0.2, "RPBE": -0.19, "PBEsol": -0.18}, "initial-state_part_in_r²SCAN_eV": -0.32, "final-state_part_in_r²SCAN_eV": 0.12}], "in_r²SCAN": {"bader_charge_without_and_with_the_hole_e": [0.15, 0.64], "correction_for_the_hole's_images_already_included_eV": 0.0}}, {"line": "Cu 2p3/2", "atom": "Cu6", "which_is": "surface Cu bonded to 8 Cu, and to In of the species", "atoms_like_it_with_itself": 2, "bond_lengths_ang": {"Cu": "2.45 to 2.55", "species In": [2.6]}, "height_over_the_clean_face's_outermost_heavy_atom_ang": 0.0, "binding_energy_eV": {"r²SCAN": 932.8, "RPBE": 932.8, "PBEsol": 932.79}, "shifts": [{"from": "the substrate's own line", "eV": {"r²SCAN": 0.0, "RPBE": -0.01, "PBEsol": -0.02}, "initial-state_part_in_r²SCAN_eV": -0.14, "final-state_part_in_r²SCAN_eV": 0.14}], "in_r²SCAN": {"bader_charge_without_and_with_the_hole_e": [-0.09, 0.38], "range_of_the_like_atoms'_initial-state_shifts_from_this_one_eV": [0.0, 0.13], "correction_for_the_hole's_images_already_included_eV": 0.0}}], "agreement_of_the_functionals": {"shifts_whose_sign_they_agree_on": 4, "shifts_whose_sign_they_disagree_on": 0, "other_shifts_within_0.1_eV_of_zero_in_one_or_more": 2, "their_mean_span": "0.11 eV, or 15% of the shifts' mean size"}, "clean_face's_top_atoms'_binding_energies_in_r²SCAN_eV": ["Cu bonded to 8 Cu, 0.0 Å deep: 932.43", "Cu bonded to 12 Cu, 1.7 Å deep: 932.76"], "structure": {"about": "In Å, with z along the outward normal. The atoms with lines are numbered, and the rest of the species and the slab's nearest atoms follow.", "cell_ang": [[10.07, 0.0, 0.0], [0.0, 10.07, 0.0], [0.0, 0.0, 20.0]], "atoms": ["In1 0.00 0.00 0.00", "C2 1.81 2.67 -0.12", "C3 0.30 0.10 2.13", "Cu4 1.59 1.47 -1.82", "Cu5 1.67 3.90 -1.92", "Cu6 -0.95 1.34 -2.01", "H 2.20 3.71 -0.03", "H 2.61 2.08 0.35", "H 0.92 2.64 0.51", "H -0.57 0.55 2.61", "H 1.19 0.69 2.35", "H 0.43 -0.91 2.52", "C 2.95 -1.22 -0.12", "H 2.44 -2.05 0.39", "H 4.03 -1.49 -0.02", "H 2.84 -0.31 0.47", "Cu 4.15 -1.16 -1.91", "Cu 1.70 -1.15 -1.81", "Cu -2.13 2.61 -3.75", "Cu -3.41 1.35 -2.02", "Cu -2.14 0.10 -3.78", "Cu 1.64 6.39 -2.04", "Cu 0.44 0.12 -3.71", "Cu 0.40 5.12 -3.73", "Cu 2.90 5.13 -3.74", "Cu -0.89 -1.19 -2.03", "Cu 0.39 2.61 -3.74", "Cu 2.89 2.62 -3.74", "Cu -0.89 3.87 -2.02", "Cu 4.22 3.89 -2.05", "Cu 4.19 1.40 -2.04", "Cu 2.88 0.12 -3.70", "Cu 4.17 6.36 -2.04", "Cu -3.38 -1.15 -2.02", "Cu 6.70 3.88 -2.01", "Cu -0.87 1.36 -5.53", "Cu -0.86 6.39 -2.02"]}, "run_times": ["the ground state of a slab in VASP, in PBEsol and then RPBE and then r²SCAN (77 atoms): 2,026 s on 16 vCPUs (AMD EPYC).", "a core hole of a slab in VASP, in PBEsol and then RPBE and then r²SCAN, 6 runs (77 atoms): 1,117 to 2,294 s each on 16 vCPUs (AMD EPYC, Intel Xeon)."]}